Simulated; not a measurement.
{"formula": "Er3CuSnS7", "space_group": "P6_3", "property": "point defect", "of": {"defect": "Er on Cu's site"}, "method": {"name": "r²SCAN supercell at one k-point, searched from several starting structures in PBEsol, corrected for its size, and set against HSE06's band edges, with the 4f electrons of Er held in the core, as many as Er³⁺ has", "program": "VASP 6.6.1, with our DFT code for the band edges and the permittivity, and pydefect 0.10.1 for the correction", "known_error": "This sort of defect wasn't checked systematically, but donors' levels deeper than 0.1 eV were 0.4 eV from measured ones on average, and anion vacancies' 0.6 eV; any level at which the 4f shell of Er gains or loses an electron is missing, and so is any charge that needs one; formation energies were 0.5 eV off for Schottky and Frenkel pairs, nearly all in halides, and a like calculation of neutral oxygen vacancies was 0.8 eV off."}, "notes": ["Charges from +2 to 0 were calculated, in a supercell of 48 atoms whose images lie 9.6 Å apart. There, at one mean-value k-point, away from Γ, VASP relaxed ten defect structures with PBEsol, and then, with r²SCAN, the best at each charge that the defect held. A relaxation stops, often at its first step in the second functional, once it is predicted to gain under 4 meV more in the first or 8 meV in the second, and that gain is counted. One that runs out of steps may have up to 50 meV left. The size correction (after Kumagai and Oba) uses a static permittivity of 14.8 to 16.1 by axis.", "The remaining notes are on the crystal's structure and ground state.", "Er is calculated as trivalent, with its 4f electrons held in the core, so their moment and levels are left out. Its PAW file is pslibrary's, regenerated with an added f projector that was set by agreement with VASP.", "r²SCAN puts Cu's and Ag's filled d levels too high, so such a compound's gap is typically 0.6 to 1.1 eV too narrow, and can close.", "The ground state's values with spin–orbit coupling are our DFT code's without it, plus the changes that VASP finds in r²SCAN, since our DFT code can't add it with our PAW files that hold 4f electrons in the core."], "caution": "Some of these results are doubtful; see the notes after them.", "values": {"host_band_gap_eV": 2.48, "stable_charges": null, "transition_levels": [{"charges": "+2/+1", "above_valence_band_eV": null, "below_conduction_band_eV": null}, {"charges": "+1/0", "above_valence_band_eV": null, "below_conduction_band_eV": null}], "formation_energy_with_fermi_level_at_valence_band_top_eV": {"+2": -0.61, "+1": null, "0": 3.19}, "formation_energy_with_fermi_level_in_mid_gap_eV": null, "growth_for_these_energies": {"favours_the_defect": "most", "chemical_potentials_from_elements_at_0_K_eV": {"Er": -5.28, "Cu": -0.34}, "in_equilibrium_with": ["the phases into which the crystal would decompose, in its place", "solid Er₂S₃ (structure by analogy)", "solid SnS₂ from the Materials Project", "solid Sn₂S₃ from the Materials Project", "solid Cu₃SnS₄ from Alexandria"]}, "unpaired_electrons_outside_4f_shells": {"+2": 0, "+1": 1, "0": 0}}, "structure": {"cell": {"a": 9.634, "c": 6.234}, "sites": [["Er", "6c", 0.1553, 0.3604, 0], ["Cu", "2a", 0, 0, 0.1217], ["Sn", "2b", "1/3", "2/3", 0.4358], ["S", "2b", "1/3", "2/3", 0.8182], ["S", "6c", 0.0817, 0.5592, 0.2521], ["S", "6c", 0.1191, 0.2628, 0.5859]], "relaxed_in": "r²SCAN", "starting_structure": "a calculated one from the Materials Project"}, "ground_state": {"method": "r²SCAN", "program": "our DFT code", "energy_above_hull_meV_per_atom": 31, "magnetic_order_without_4f_moments": "none"}, "notes_on_the_results": {"notes": ["Aligned by the mean electrostatic potential, HSE06's valence-band top lies 0.52 eV below r²SCAN's, and its conduction-band bottom 0.17 eV above r²SCAN's, whose gap is 1.80 eV with the supercell's settings. These values leave out spin–orbit coupling, which narrows the ground state's gap by 0.02 eV. The 4f electrons of Er are held in the core, so any band edge, level or trapping that they would bring is left out. Unless it is said below, a deep level stays put while those edges move, so its depth changes by that edge's shift.", "The charges' crossing (+2/0) lies 1.90 eV above the valence-band top.", "At a charge of +2, it has 6 S at 2.56 to 2.76 Å and 1 Cu at 2.83 Å, where Cu had 3 S at 2.21 Å, and lies 1.1 Å off the site, and one Cu atom has moved 0.8 Å away from the defect's site. At a charge of 0, it has 6 S at 2.56 to 2.74 Å and 1 Cu at 2.84 Å, where Cu had 3 S at 2.21 Å, and lies 1.2 Å off the site, and one Cu atom has moved 0.9 Å away from the defect's site. At a charge of +1 the defect has the localised electron. 29% of its orbital is on one Sn, with 42% in all on four S nearby. The Sn's 4 bonds to S, of 2.36 to 2.41 Å, lengthen by between 0.09 and 0.16 Å.", "These energies put the crystal 31 meV per atom above its competing phases of other formulas, so it is taken as level with them, which narrows the chemical potentials' range or fixes them.", "The following capture's numbers are only for information, and aren't settled, since the energy of one of its two charges isn't. At a charge of +1 the defect can capture a hole from the valence-band top, which frees 1.75 eV. The atoms then move, by 2.5 amu^½ Å in mass-weighted distance, and give 0.61 eV to phonons, so the emission peaks at 1.14 eV. Of that relaxation, 0.16 eV is the correction for the cell's size, mostly for the ions' polarisation beyond it. The motion and its forces are only those within the cell. By the forces that set off that motion, the phonons' mean energy is 32 meV, and so the Huang–Rhys factor is 19. That makes the band 0.33 eV wide at half its height in the cold, and 0.44 eV at 300 K. The two states' parabolas cross 0.54 eV up, which is the classical barrier to capture without light. Any error in HSE06's gap passes into these energies.", "No run was made at a negative charge, since the search stops where PBEsol shows no level of the defect's own for more electrons, so such a state isn't ruled out.", "At a charge of +1 the electron is loosely trapped. In our tests such ones came out up to 1.1 eV deeper than in HSE06, so that charge's energy and levels aren't settled. That charge may be the lowest in mid-gap, so the energy there isn't settled.", "These numbers aren't settled, and are only for information. The charges that came out stable are +2, +1 and 0. With the Fermi level at the valence-band top, the formation energy came out at 1.14 eV at a charge of +1. A localised carrier's energy is from an orbital of the distorted cell without it, and moves with its band edge from r²SCAN to HSE06. Counted from the valence-band top, the runs put the level (+2/+1) at 1.75 eV and the level (+1/0) at 2.05 eV. In mid-gap the formation energy came out at 1.87 eV.", "With the Fermi level less than 0.31 eV above the valence-band top its energy is below zero, so it would form until it had pushed the Fermi level back.", "Only the nearest neighbours are listed, so longer bonds may be left out. HSE06 often makes so wide a gap too narrow, by a few tenths of an eV or, in the widest, by over 2 eV, so levels may lie further from one edge or both than is given, and one just inside the true gap may be missed. The edges' error also passes into the formation energies of charged states, and of those with a shallow or localised carrier."]}, "run_times": {"this_property": ["Our DFT code, r²SCAN single point (24 atoms, 36 k-points): 29 s on 4 vCPUs (Intel Xeon).", "Our DFT code, HSE06 single point with band energies (24 atoms, 36 k-points, bands at 2 k-points): 4.6 min on 16 vCPUs (AMD EPYC).", "Our DFT code, r²SCAN single point with band energies (24 atoms, 45 k-points, bands at 4 k-points): 57 s on 4 vCPUs (Intel Xeon).", "Our DFT code, r²SCAN DFPT Γ-point phonons, permittivity and Born charges with their ground state (24 atoms, 45 k-points, 288-point k-mesh for the field's response in a reduced basis): 19 min on 16 vCPUs (AMD EPYC).", "pydefect, finite-size charge corrections, 11 runs: 2 to 3 s each on 4 vCPUs (AMD EPYC), summing to 24 s.", "Its runs, timed or not, include those on the perfect crystal, and any on an element, but not those behind its hull of competing phases."]}}